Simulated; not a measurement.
{"formula": "C18H18N2O", "space_group": "P-1", "property": "effective masses", "method": {"name": "r²SCAN+rVV10 without spin–orbit coupling or phonons, as the bare bands' conductivity masses, averaged over each edge's carriers at 300 K", "program": "The DFT code and BoltzTraP2 26.3.1"}, "notes": ["A carrier's mass is the harmonic mean over directions.", "The distance to the next band is the least at one k-point, among the states within 0.1 eV of the edge.", "Values are capped at 50 mₑ. A heavier mass is only rough, and the interpolation's noise can make it far too light.", "Coordinates of k are in the reciprocal axes of the conventional cell.", "The remaining notes are on the crystal's structure and ground state.", "In a crystal of molecules, the gap in r²SCAN+rVV10 was typically 35 to 45% narrower than by G₀W₀ in our tests."], "structure": {"cell": {"a": 7.601, "b": 9.343, "c": 10.348, "alpha": 108.51, "beta": 91.97, "gamma": 91.7}, "sites": [["C", "2i", 0.0121, 0.1784, 0.1574], ["C", "2i", 0.0311, 0.0859, 0.239], ["C", "2i", 0.1525, 0.2734, 0.146], ["C", "2i", 0.1711, 0.7511, 0.199], ["C", "2i", 0.1813, 0.3122, 0.6084], ["C", "2i", 0.184, 0.4503, 0.7118], ["C", "2i", 0.1923, 0.0902, 0.3083], ["C", "2i", 0.2145, 0.8403, 0.343], ["C", "2i", 0.267, 0.0397, 0.5286], ["C", "2i", 0.2726, 0.1914, 0.6268], ["C", "2i", 0.2699, 0.7958, 0.4516], ["C", "2i", 0.2771, 0.4715, 0.8351], ["C", "2i", 0.2848, 0.9106, 0.9049], ["C", "2i", 0.3118, 0.2743, 0.2155], ["C", "2i", 0.3003, 0.6401, 0.454], ["C", "2i", 0.3339, 0.1821, 0.2968], ["C", "2i", 0.3672, 0.2144, 0.7513], ["C", "2i", 0.3693, 0.3524, 0.8539], ["H", "2i", 0.0775, 0.984, 0.7466], ["H", "2i", 0.0316, 0.7533, 0.1702], ["H", "2i", 0.1041, 0.2975, 0.5149], ["H", "2i", 0.1099, 0.5417, 0.6973], ["H", "2i", 0.1333, 0.344, 0.0818], ["H", "2i", 0.2458, 0.7928, 0.1291], ["H", "2i", 0.2061, 0.5572, 0.3863], ["H", "2i", 0.2551, 0.0293, 0.9519], ["H", "2i", 0.2028, 0.6338, 0.1828], ["H", "2i", 0.2748, 0.5792, 0.9153], ["H", "2i", 0.3194, 0.8908, 0.7992], ["H", "2i", 0.2884, 0.6347, 0.5571], ["H", "2i", 0.3937, 0.8822, 0.9624], ["H", "2i", 0.4206, 0.348, 0.2067], ["H", "2i", 0.4327, 0.605, 0.4222], ["H", "2i", 0.4579, 0.1792, 0.3505], ["H", "2i", 0.4388, 0.1213, 0.7649], ["H", "2i", 0.4425, 0.367, 0.9495], ["O", "2i", 0.1391, 0.8144, 0.9127], ["N", "2i", 0.2135, 0.9967, 0.3926], ["N", "2i", 0.3006, 0.9191, 0.5649]], "relaxed_in": "r²SCAN+rVV10", "starting_structure": "a measured one from the Crystallography Open Database"}, "values": {"electron_mass_mₑ": 4.6, "electron_masses_by_direction_mₑ": {"at 7° from a": 2.5, "at 20° from [011]": 5.2, "at 11° from [01−1]": 15}, "electron_density_of_states_mass_mₑ": 4.7, "effective_density_of_conduction_states_at_300_K_per_cm3": 2.6e+20, "conduction_bottom_at": "zone-boundary point k = (0, 0.5, 0)", "distance_to_the_next_conduction_band_eV": 0.15, "hole_mass_mₑ": 8.6, "hole_masses_by_direction_mₑ": {"along a": 3.0, "at 12° from b": "over 50", "at 12° from the normal to the ab plane": "over 50"}, "hole_density_of_states_mass_mₑ": 9.3, "effective_density_of_valence_states_at_300_K_per_cm3": 7.1e+20, "valence_top_at": "zone-boundary point k = (0, 0.5, −0.5)", "distance_to_the_next_valence_band_eV": 0.19}, "ground_state": {"method": "r²SCAN+rVV10", "program": "dft", "energy_above_hull_meV_per_atom": 170, "magnetic_order": "none"}, "notes_on_the_results": {"notes": ["The conduction band comes within 0.02 eV of its bottom at a point near k = (0.01, 0.38, 0.24) too.", "The valence band comes within 0.02 eV of its top at a point near k = (0.01, 0.38, 0.24) too.", "Holes, whose edge lies at the zone-boundary point k = (0, 0.5, −0.5): 3.02 mₑ along a, 87 at 12° from b and 180 at 12° from the normal to the ab plane, with a harmonic mean of 8.61. Their band comes within 0.02 eV of that edge at a point near k = (0.01, 0.38, 0.24), where the gap counts as direct. Their density-of-states mass, with all bands and valleys, is 9.29 mₑ. At the edge's own wavevector, the next band lies 0.40 eV lower. Among the states within 0.1 eV of the edge, that vertical distance falls to about 0.19 eV.", "The remaining notes are on the crystal's structure and ground state.", "Its volume ends 8% smaller than in the measured structure from which it began. The calculation leaves out thermal and zero-point expansion."], "on_the_method": {"known_error": "We have no test on crystals of molecules or on bands as narrow as its electrons' and holes', whose masses depend strongly on the functional, and whose real carriers often hop as small polarons."}}, "run_times": {"this_property": ["r²SCAN+rVV10 single point with band energies, 6 runs (78 atoms, 18 k-points): from 10 s (bands at 20 k-points) to 2.0 min (bands at 320 k-points) on 16 vCPUs, summing to 6.3 min.", "BoltzTraP2, band interpolation and Boltzmann transport (78 atoms, 4 bands, 319 irreducible k-points): 5 s on 4 vCPUs (AMD EPYC).", "Together these used 1.7 vCPU-hours."]}}